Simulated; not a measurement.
{"formula": "Mo3AuN", "space_group": "Pm-3m", "property": "Bader charges", "method": {"name": "r²SCAN, with Bader's analysis of the density", "program": "our DFT code", "known_error": "In our tests on over 100 crystals, our DFT code's and VASP's mean charges of an element differed by 0.01 e in the median, and by about 0.3 e at most, in perchlorates, where our DFT code's match a calculation with all the electrons."}, "notes": ["A Bader charge is not an oxidation state: in a salt it's usually smaller, and in an alloy it also counts how the atoms share the space.", "Our own script averages the atoms' charges, and gives any maximum of the density on a bond between two like atoms of a non-metal or metalloid to those atoms.", "Electrons between the atoms, as in an electride, count as an atom's unless the density has a maximum there.", "The values leave out spin–orbit coupling."], "structure": {"cell": {"a": 4.11}, "sites": [["Mo", "3c", 0, 0.5, 0.5], ["Au", "1a", 0, 0, 0], ["N", "1b", 0.5, 0.5, 0.5]], "relaxed_in": "r²SCAN", "starting_structure": "a calculated one from the Open Quantum Materials Database"}, "values": {"mean_charges_e": {"Mo": 0.92, "Au": -1.13, "N": -1.64}, "mean_basin_volumes_Å3": {"Mo": 13.7, "Au": 20.2, "N": 8.1}}, "ground_state": {"method": "r²SCAN", "program": "our DFT code", "energy_above_hull_meV_per_atom": 123, "magnetic_order": "none"}, "run_times": {"this_property": ["Our DFT code, r²SCAN single point with Bader charges (5 atoms, 1,372 k-points): 12 s on 4 vCPUs (Intel Xeon)."]}}